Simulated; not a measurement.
{"formula": "Ni3AlB", "space_group": "P6_3/mmc", "property": "Bader charges", "method": {"name": "r²SCAN, with Bader's analysis of the density", "program": "our DFT code", "known_error": "In our tests on over 100 crystals, our DFT code's and VASP's mean charges of an element differed by 0.01 e in the median, and by about 0.3 e at most, in perchlorates, where our DFT code's match a calculation with all the electrons."}, "notes": ["A Bader charge is not an oxidation state: in a salt it's usually smaller, and in an alloy it also counts how the atoms share the space.", "Our own script averages the atoms' charges, and gives any maximum of the density on a bond between two like atoms of a non-metal or metalloid to those atoms.", "Electrons between the atoms, as in an electride, count as an atom's unless the density has a maximum there."], "values": {"mean_charges_e": {"Ni": -0.56, "Al": 1.81, "B": -0.13}, "mean_basin_volumes_Å3": {"Ni": 12.8, "Al": 6.5, "B": 6.5}}, "structure": {"cell": {"a": 5.404, "c": 4.066}, "sites": [["Ni", "6h", 0.8187, 0.6374, 0.25], ["Al", "2c", "1/3", "2/3", 0.25], ["B", "2a", 0, 0, 0]], "relaxed_in": "r²SCAN", "starting_structure": "a calculated one from the Alexandria database"}, "ground_state": {"method": "r²SCAN", "program": "our DFT code", "energy_above_hull_meV_per_atom": 101, "magnetic_order": "none"}, "run_times": {"this_property": ["Our DFT code, r²SCAN single point with Bader charges (10 atoms, 972 k-points): 33 s on 4 vCPUs (AMD EPYC)."]}}